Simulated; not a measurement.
{"formula": "YIr2B2", "space_group": "Fddd", "property": "optical response and colour of a metal", "method": {"name": "r²SCAN", "program": "dft", "known_error": "In our tests on 21 metals, its reflectance near 633 nm missed the measured one by 4 percentage points in the median, but by 19 to 28 in copper, TiN and AuAl₂, and in an earlier test by 38 in VN."}, "notes": ["The spectrum is that of independent particles, without local fields or spin–orbit coupling. The free electrons' damping isn't calculated, but taken as 0.1 eV. The transitions between bands are smeared by 0.1 eV, and their lifetimes, which would smooth peaks and dips, are left out.", "A reflectance is a flat surface's at normal incidence, and the colour is that of its mirror reflection in daylight. They and ε are means over polarisations. The film is free-standing and has that mean ε, and the sunlight is AM1.5G. The sphere is far smaller than the wavelength, and a value for a range is a mean over photon energy. The dip is the lowest clear local minimum from 390 to 750 nm, and its place is only rough.", "The lowest plasmon is taken as the first energy at which ε₁ rises through zero with an ε₂ under 2, or under 5 if that zero is sharp. The strongest peak of energy loss can lie far higher. Over 8 eV ε₁ often grazes zero, so the plasmon can be many eV wide, and another zero could have counted. Its energy hasn't been tested against measurement."], "structure": {"origin_choice": 2, "cell": {"a": 5.776, "b": 9.294, "c": 10.849}, "sites": [["Y", "8a", 0.125, 0.125, 0.125], ["Ir", "16g", 0.125, 0.125, 0.4977], ["B", "16f", 0.125, 0.4447, 0.125]], "relaxed_in": "r²SCAN", "starting_structure": "a measured one from the Crystallography Open Database"}, "values": {"unscreened_plasma_energy_of_free_electrons_eV": 4.19, "least_unscreened_plasma_energy_over_polarisations_eV": 3.45, "polarisation_of_plasmon_and_onset": "along a", "lowest_plasmon_eV": 17.38, "interband_onset_eV": null, "reflectance_percent": {"450 nm": 42, "550 nm": 37, "633 nm": 34, "650 nm": 34}, "permittivity_at_633_nm": {"ε1": 7.0, "ε2": 9.6}, "dip_in_reflectance": {"wavelength_nm": 690, "reflectance_percent": 33}, "interband_ε2": {"0.5 eV": 40, "0.75 eV": 22, "1 eV": 16, "1.25 eV": 12, "1.5 eV": 9.1, "2 eV": 9.6, "3 eV": 12, "5 eV": 8.1}, "colour_CIELAB": {"L*": 67, "a*": -1, "b*": -6, "C*": 6}, "sunlight_absorbed_by_an_opaque_piece_percent": 52, "daylight_through_a_10_nm_film_percent": 37, "width_of_hyperbolic_range_eV": 0.0, "absorption_of_a_small_sphere_in_water_um2_per_um3": {"400 to 700 nm": 12, "700 to 1350 nm": 11}, "mean_interband_ε2_from_800_to_2500_nm": 18}, "ground_state": {"method": "r²SCAN", "program": "dft", "energy_above_hull_meV_per_atom": 0, "magnetic_order": "none"}, "notes_on_the_results": {"notes": ["The free electrons' plasma energy is 4.19 eV (5.2 along a, 3.4 along b and 3.7 along c). The plasmon is given for light polarised along a, where the crystal conducts best. That polarisation's ε₁ first rises through zero at 1.72 eV, but with an ε₂ of 5.7 that is too damped to count as a plasmon. The lowest zero that is sharp, or has little loss, is the plasmon at 17.38 eV.", "Up to 8 eV, the mean ε₂ of the transitions between bands has local peaks of 13 at 2.6 eV and 9.1 at 7.2 eV. For light polarised along a, the ε₂ of the transitions between bands is already over 1 at 0.3 eV, the lowest energy that is looked at, so no onset is given. A clear window, in which it stays under 1 just above the plasmon, is looked for only where the plasmon lies under 5 eV.", "At 633 nm, by axis, ε is 4.1 + 5.9i along a, 8.6 + 6.6i along b and 8.2 + 16i along c. Depending on the polarisation, it reflects 27% along a, 31% along b and 45% along c, a contrast of 19 points by the unrounded values.", "Between 0.5 and 5 eV, a small sphere of it in water absorbs with its most prominent peak at 1.53 eV, where its cross-section for each volume is 16 μm² per μm³ and ε is −3.4 + 6.5i for the polarisation that absorbs most. By 5 eV that cross-section has risen further, to 46. The sphere's plasmon needs ε₁ near −3.5 and a small ε₂.", "From 0.89 eV to 1.71 eV, ε₁ is negative for one polarisation and positive for another, and that is the widest of several such stretches. But to count as hyperbolic it has to be larger in size than ε₂ in both, and no such range is 0.05 eV wide. Within that stretch it comes nearest at 1.57 eV, where ε is −2.7 + 6.4i along a, 2.6 + 6.0i along b and 5.4 + 15i along c."]}, "run_times": {"this_property": ["r²SCAN single point with independent-particle optics (10 atoms, 384 k-points, 75 empty bands): 41 min on 4 vCPUs (Intel Xeon)."]}}